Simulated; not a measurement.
{"formula": "KGdMnSe3", "space_group": "Cmcm", "property": "magnetic ground state among collinear orders", "method": {"name": "r²SCAN+rVV10", "program": "dft", "known_error": "On insulators without a U in our tests, it told rightly whether a magnet has a net moment or is an antiferromagnet in 124 of 135, missed measured ordered moments by 0.4 μB on average, and gave an order to 9 of 22 that really have none. Its competing phases and elements may have used any of our builds. Put on one zero, their energies agreed within 0.13 meV per atom in nine of ten, but about one magnetic run in fifty ended in another state."}, "notes": ["The moments are spins alone, and a site's is that within a sphere whose radius is about 0.4 of its atom's shortest bond.", "Without a U, the gap in r²SCAN+rVV10 of a compound with moments on an open d shell can be several times too narrow."], "caution": "Some of these results are doubtful; see the notes after them.", "values": {"magnetic_order": "antiferromagnetic", "kind_of_order_is_decided_in_this_method": true, "net_moment_μB_per_formula_unit": 0.0, "site_moments_μB": {"Gd": [6.99, -6.99], "Mn": [4.11, -4.11]}, "list_of_orders": [{"order": "the ground state's order (spins opposed in all of the Mn–Mn pairs at 4.20 Å, none at 5.64 Å and half of the Gd–Mn pairs at 7.20 Å)", "energy_meV_per_magnetic_atom": -41}, {"order": "spins opposed in all of the Mn–Mn pairs at 4.20 Å, all at 5.64 Å and all of the Gd–Mn pairs at 7.20 Å", "energy_meV_per_magnetic_atom": -33}, {"order": "spins opposed in all of the Mn–Mn pairs at 4.20 Å, all at 5.64 Å and none of the Gd–Mn pairs at 7.20 Å", "energy_meV_per_magnetic_atom": -33}, {"order": "Gd opposed to Mn (spins opposed in none of the Mn–Mn pairs at 4.20 Å, none at 5.64 Å and all of the Gd–Mn pairs at 7.20 Å)", "energy_meV_per_magnetic_atom": -14.6}, {"order": "parallel spins", "energy_meV_per_magnetic_atom": 0}]}, "structure": {"cell": {"a": 4.177, "b": 14.373, "c": 11.067}, "sites": [["K", "4c", 0, 0.255, 0.25], ["Gd", "4a", 0, 0, 0], ["Mn", "4c", 0, 0.5366, 0.25], ["Se", "4c", 0, 0.9343, 0.25], ["Se", "8f", 0, 0.3694, 0.5627]], "relaxed_in": "r²SCAN+rVV10", "starting_structure": "a calculated one from the Open Quantum Materials Database"}, "ground_state": {"method": "r²SCAN+rVV10", "program": "dft", "energy_above_hull_meV_per_atom": 23}, "notes_on_the_results": {"notes": ["By their coarse meshes of k-points, the list's energies can be several meV off.", "Mn spins are opposed in all of the Mn–Mn pairs at 4.18 Å and in none at 5.63 Å. Gd spins are opposed in all of the Gd–Gd pairs at 4.18 Å and in all at 5.53 Å.", "This is the lowest state found from 11 collinear starts. The list's distances and energies, per Gd or Mn atom, are from rougher runs with fewer k-points, on the structure relaxed from parallel spins. With the two compared states relaxed and with the full k-points, this state lies 42 meV per Gd or Mn atom below parallel spins. The list leaves out further states, from −27 up.", "In its magnetic order, a distortion shifts atoms by up to 0.01 Å, which is averaged out in the structure that is given."]}}